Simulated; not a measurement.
{"formula": "Ta2Ni3Ir3", "space_group": "Pmmm", "property": "electric field gradients and quadrupole couplings", "method": {"name": "r²SCAN", "program": "our DFT code", "known_error": "These runs use's own PAW data, which differ from the ground state's."}, "notes": ["The gradients are for atoms at rest. Vzz is the tensor's principal value of largest size. A coupling is the size of eQVzz/h, for the isotope's tabulated quadrupole moment Q (Stone, IAEA, INDC(NDS)-0833, 2021). A site's number counts its element's sites in the structure's order.", "Spin–orbit coupling is left out, which can move the gradients at and beside Ta and Ir. In our tests it moved some heavy elements' by next to nothing, and Bi's in Bi₂Se₃ by over half."], "caution": "Some of these results are doubtful; see the notes after them.", "values": {"sites": {"Ta": {"Vzz_1e21_V_per_m2": 6.14, "asymmetry": 0.82, "isotope": "181Ta", "quadrupole_coupling_size_MHz": 471, "highest_NQR_line_MHz": 93.6}, "Ni1": {"Vzz_1e21_V_per_m2": 2.81, "asymmetry": 0.81, "isotope": "61Ni", "quadrupole_coupling_size_MHz": 11.0, "highest_NQR_line_MHz": 6.06}, "Ni2": {"Vzz_1e21_V_per_m2": -1.95, "asymmetry": 0.53, "isotope": "61Ni", "quadrupole_coupling_size_MHz": 7.62, "highest_NQR_line_MHz": 3.98}, "Ni3": {"Vzz_1e21_V_per_m2": 1.16, "asymmetry": 0.1, "isotope": "61Ni", "quadrupole_coupling_size_MHz": 4.53, "highest_NQR_line_MHz": 2.27}, "Ir1": {"Vzz_1e21_V_per_m2": 12.2, "asymmetry": 0.49, "Vzz_axis": "along a", "isotope": "191Ir", "quadrupole_coupling_size_MHz": 242, "highest_NQR_line_MHz": 126}, "Ir2": {"Vzz_1e21_V_per_m2": 10.2, "asymmetry": 0.2, "Vzz_axis": "along a", "isotope": "191Ir", "quadrupole_coupling_size_MHz": 202, "highest_NQR_line_MHz": 102}}}, "structure": {"cell": {"a": 3.711, "b": 3.823, "c": 7.635}, "sites": [["Ta", "2q", 0, 0, 0.2451], ["Ni", "1b", 0.5, 0, 0], ["Ni", "1e", 0, 0.5, 0], ["Ni", "1g", 0, 0.5, 0.5], ["Ir", "1d", 0.5, 0, 0.5], ["Ir", "2t", 0.5, 0.5, 0.2416]], "relaxed_in": "r²SCAN", "starting_structure": "a calculated one from the Alexandria database"}, "ground_state": {"method": "r²SCAN", "program": "our DFT code", "energy_above_hull_meV_per_atom": 33, "magnetic_order": "none"}, "notes_on_the_results": {"notes": ["By Löwdin's projections in our DFT code, Ir1's d orbitals hold 8.00 electrons, and dxy + dx²−y² − (dxz + dyz)/2 − dz² is −0.02, with z along the axis of Vzz; Ir2's d orbitals hold 8.01 electrons, and dxy + dx²−y² − (dxz + dyz)/2 − dz² is −0.01, with z along the axis of Vzz. These counts move charge from anions to cations, so they compare only between sites with like neighbours, and to about 0.03 electron. A positive imbalance makes Vzz more positive, but uneven p orbitals, which aren't counted, often outweigh it.", "The gradient at Ir1 and Ir2 is less sure than the known error says.", "The gradient at Ni1, Ni2 and Ni3 is less sure than the known error says. In our repeats of gradients over 0.3 × 10²¹ V/m² that passed our other checks, our DFT code's and VASP's sizes differed by over a quarter at 17 of 48 sites of Ni, against 4% of the sites of most other elements.", "At Ta, Ni1, Ni2 and Ni3, a coarser mesh of k-points may change the gradient by up to a quarter, or by 0.04 × 10²¹ V/m² where it is small.", "Where the asymmetry is near 1, Vzz's sign and axis say little."]}, "run_times": {"this_property": ["Our DFT code, r²SCAN single point with electric field gradients (8 atoms, 3,584 k-points): 3.5 min on 4 vCPUs (Intel Xeon).", "Our DFT code, r²SCAN single point with electric field gradients on a coarser k-mesh as a check (8 atoms, 1,716 k-points): 2.1 min on 4 vCPUs (Intel Xeon).", "Our DFT code, r²SCAN single point (8 atoms, 800 k-points): 42 s on 4 vCPUs (AMD EPYC).", "Together these used 25 vCPU-minutes."]}}